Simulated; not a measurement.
{"material": "PdAs₂ on α-Ga₂O₃(0001)", "family": "contacts to zinc oxide and gallium oxide", "design": {"semiconductor": "alpha-Ga2O3", "face": "(0001)", "contact": "PdAs2"}, "name": "PdAs₂ on α-Ga₂O₃(0001)", "semiconductor": "alpha-Ga2O3", "semiconductor_face": "(0001)", "contact": "PdAs2", "contact_structure": "relaxed from COD 9012346", "contact_space_group": "Pa-3", "spin": "none, so any magnetic order is left out", "terminating_element": null, "segregated_element": null, "method": "Periodic cells of alternating semiconductor and contact, each with two interfaces and its own orientation of the contact, which takes the strain. The learned potential PET-MAD chose each cell's endings and arrangement. Our DFT code then relaxed all but the semiconductor's middle in r²SCAN (PAW, 480 eV). A barrier joins r²SCAN's Fermi level to the bulk's HSE06 band edges through the electrostatic potential in that middle, with spin–orbit coupling in the valence edge. It and the interface energy are means of the cell's two interfaces. The interface energy is against the bulk semiconductor and the strained contact, whose strain energy is the learned potential's, at the chemical potentials given, which are in the middle of any range that is left free, and against the pure element for any added atoms. That with no reservoir has each cell at the potentials that favour it least, of those that the two crystals allow. A relaxation has settled once its forces are under 0.12 eV/Å and the next step promises under 0.03 eV, or once they are under 0.35 eV/Å and two steps have gained under 0.03 eV.", "check_against_measurements": {"summary": "This method failed its comparison with measurements on such contacts. Against published electron barriers of 28 contacts on ZnO and β-Ga₂O₃, it was 0.57 eV off (root mean square), and 0.28 eV too low on average. The difference between two contacts was 0.75 eV off, which is worse than the 0.25 eV of predicting none, as it makes barriers vary with the metal far more than measured ones do. Compounds and interface energies are unchecked. That comparison came before the search was made to favour stoichiometric faces, and a rerun of most of its cases was still worse than predicting none. The calculated gaps of ZnO and β-Ga₂O₃ are only 2.50 and 4.19 eV, against a measured 3.35 (as quoted in Allen's thesis, University of Canterbury, 2008) and 4.88 (as quoted by Mock et al., Physical Review B 96, 245205, 2017), so hole barriers are probably too low. So these values are this method's, and aren't known to be a real contact's.", "properties": {}}, "notes": ["with one cell, the barrier is that of the arrangement found, and another search could give a different one", "arsenic's chemical potential is against its layers as r²SCAN relaxed them, which lie much further apart than in grey arsenic", "every interface is clean and at 0 K; the search lets the outer 3 to 4 Å of each crystal mix, which for a reactive metal can take up most or all of the contact, as that may be only 11 Å thick", "the search is short and can miss the lowest arrangement, and the barriers have no image lowering or band bending", "the k-mesh is shifted to leave out the zone's centre, so states at a band's very edge aren't sampled; a negative barrier means that the Fermi level lies in the band, and its size is rough", "VASP supplied the band edges' small steps from the k-mesh to the true extrema, and the spin–orbit shift", "in choosing the cells, any more or less O than a stoichiometric face has was priced at whichever end of the semiconductor's range of chemical potentials favours it least"], "electron_barrier_eV": 2.85, "hole_barrier_eV": 1.77, "hse06_band_gap_eV": 4.62, "interface_energy_J_per_m2": 1.9, "interface_energy_with_no_reservoir_J_per_m2": 2.12, "values_are": "means over the cells", "cells_without_a_result": 0, "barrier_standard_error_eV": 0.77, "barrier_standard_error_is": "from the difference between a cell's two interfaces", "chemical_potentials_against_the_elements_eV": {"Ga": -2.59, "O": -1.72, "Pd": -0.52, "As": -0.26}, "cells": [{"contact_face": "(111)", "contact_strains_percent": [1.3, 1.3], "area_angstrom2": 64.5, "formula": "As31Ga60O90Pd12", "electron_barrier_eV": 2.85, "hole_barrier_eV": 1.77, "interface_energy_J_per_m2": 1.9, "rough_electron_barriers_at_the_semiconductors_upper_and_lower_faces_from_the_field_in_its_middle_eV": [2.09, 3.62], "k_mesh": [4, 4, 1], "largest_force_eV_per_angstrom": 0.031, "relaxation_settled": true, "thickest_mixed_layer_angstrom": 0.0, "contact_atoms": 43, "contact_atoms_over_3.6_angstrom_from_the_semiconductors": 36, "structure_from_the_learned_potential": {"lattice_angstrom": [[0.0, 8.633, 0.0], [-7.476, -4.317, 0.0], [-2.45, -1.881, 37.228]], "species": ["As", "Pd", "Pd", "Pd", "Pd", "As", "As", "As", "As", "As", "As", "Ga", "Ga", "Ga", "O", "O", "O", "O", "O", "O", "O", "O", "O", "Ga", "Ga", "Ga", "Ga", "Ga", "Ga", "O", "O", "O", "O", "O", "O", "O", "O", "O", "Ga", "Ga", "Ga", "Ga", "Ga", "Ga", "O", "O", "O", "O", "O", "O", "O", "O", "O", "Ga", "Ga", "Ga", "Ga", "Ga", "Ga", "O", "O", "O", "O", "O", "O", "O", "O", "O", "Ga", "Ga", "Ga", "Ga", "Ga", "Ga", "O", "O", "O", "O", "O", "O", "O", "O", "O", "Ga", "Ga", "Ga", "Ga", "Ga", "Ga", "O", "O", "O", "O", "O", "O", "O", "O", "O", "Ga", "Ga", "Ga", "Ga", "Ga", "Ga", "O", "O", "O", "O", "O", "O", "O", "O", "O", "Ga", "Ga", "Ga", "Ga", "Ga", "Ga", "O", "O", "O", "O", "O", "O", "O", "O", "O", "Ga", "Ga", "Ga", "Ga", "Ga", "Ga", "O", "O", "O", "O", "O", "O", "O", "O", "O", "Ga", "Ga", "Ga", "Ga", "Ga", "Ga", "O", "O", "O", "O", "O", "O", "O", "O", "O", "Ga", "Ga", "Ga", "As", "As", "As", "As", "As", "As", "As", "Pd", "Pd", "Pd", "Pd", "As", "As", "As", "As", "As", "As", "As", "As", "As", "Pd", "Pd", "Pd", "Pd", "As", "As", "As", "As", "As", "As", "As", "As"], "cartesian_positions_angstrom": [[-4.987, -0.013, -13.292], [-7.484, 4.306, -14.234], [-3.847, 2.156, -13.89], [0.044, 4.214, -13.89], [-3.685, 6.551, -13.894], [-1.779, 1.053, -12.773], [-7.515, 2.24, -12.776], [-5.676, 5.315, -12.782], [0.028, 2.527, -11.894], [-5.3, 3.015, -11.898], [-2.219, 7.383, -11.895], [-4.984, 2.877, -9.333], [0.004, 2.877, -9.331], [-2.492, 7.196, -9.33], [-0.827, 4.432, -8.978], [-3.223, 2.816, -8.978], [-3.424, 5.698, -8.98], [-5.915, 1.382, -8.954], [-5.713, -1.499, -8.954], [-3.32, 0.116, -8.952], [-0.931, 1.378, -8.957], [-5.814, 4.435, -8.956], [-0.728, 7.137, -8.956], [-2.491, 4.316, -8.092], [-4.983, -0.001, -8.072], [-7.474, 4.316, -8.063], [-7.476, 1.436, -7.739], [-4.98, -2.877, -7.738], [-2.494, 1.44, -7.738], [-1.712, 5.638, -6.721], [-4.024, 4.331, -6.721], [-1.735, 2.98, -6.722], [-4.226, -1.34, -6.712], [-6.52, 0.016, -6.711], [-4.202, 1.324, -6.712], [-1.533, 0.015, -6.709], [-6.693, -2.995, -6.708], [-6.721, 2.978, -6.709], [0.001, 2.878, -5.894], [-2.49, -1.439, -5.893], [-4.983, 2.879, -5.893], [-4.984, 0.001, -5.311], [-7.476, -4.316, -5.307], [-2.492, 4.317, -5.319], [-3.256, -0.134, -4.457], [-0.749, 1.566, -4.458], [-3.471, 2.886, -4.462], [-5.746, 4.183, -4.457], [-3.241, 5.881, -4.462], [-5.964, -1.43, -4.458], [-0.763, 4.183, -4.462], [-5.733, 1.565, -4.458], [-0.979, 7.201, -4.458], [-2.492, 1.439, -3.657], [-4.984, -2.878, -3.657], [0.0, 5.755, -3.657], [0.0, 2.878, -3.064], [-2.492, -1.439, -3.064], [-4.984, 2.878, -3.064], [-6.72, 0.128, -2.24], [-1.736, 2.75, -2.24], [-6.498, -2.878, -2.24], [-1.736, 0.128, -2.24], [-4.228, -1.567, -2.24], [-1.513, 5.755, -2.24], [-4.228, 4.445, -2.24], [-6.72, 2.75, -2.24], [-4.005, 1.439, -2.24], [-4.984, 0.0, -1.417], [-7.476, -4.316, -1.417], [-2.492, 4.316, -1.417], [-2.492, 1.439, -0.823], [-4.984, 5.755, -0.823], [-7.476, 1.439, -0.823], [-0.757, 1.311, 0.0], [-5.741, -1.311, 0.0], [-0.979, 4.316, 0.0], [-3.249, 5.627, 0.0], [-0.757, 7.322, 0.0], [-3.471, 0.0, 0.0], [-5.741, 1.311, 0.0], [-3.249, 3.006, 0.0], [-5.963, 4.316, 0.0], [0.0, 2.878, 0.823], [-2.492, -1.439, 0.823], [-4.984, 2.878, 0.823], [-4.984, 0.0, 1.417], [-7.476, -4.316, 1.417], [-2.492, 4.316, 1.417], [-4.228, 1.567, 2.24], [-6.72, -0.128, 2.24], [-4.005, -1.439, 2.24], [-6.72, -2.75, 2.24], [-1.736, -0.128, 2.24], [-6.498, 2.878, 2.24], [-1.736, 5.884, 2.24], [-4.228, 4.188, 2.24], [-1.513, 2.878, 2.24], [-2.492, 1.439, 3.064], [-4.984, -2.878, 3.064], [0.0, 5.755, 3.064], [0.0, 2.878, 3.657], [-2.492, -1.439, 3.657], [-4.984, 2.878, 3.657], [-5.742, -1.571, 4.486], [-3.244, 0.131, 4.482], [-5.962, 1.436, 4.48], [-0.758, 7.063, 4.481], [-5.742, 4.449, 4.489], [-0.98, 1.442, 4.486], [-3.245, 2.75, 4.485], [-0.756, 4.446, 4.486], [-3.474, 5.758, 4.487], [-4.98, -0.002, 5.293], [-7.483, -4.317, 5.305], [-2.492, 4.32, 5.305], [-2.492, 1.446, 5.912], [-4.989, -2.882, 5.917], [0.006, 5.757, 5.903], [-6.72, 3.016, 6.708], [-1.73, 3.014, 6.737], [-4.001, 4.302, 6.728], [-1.508, 0.008, 6.727], [-1.729, 5.621, 6.722], [-6.735, -3.001, 6.74], [-4.235, 1.321, 6.718], [-6.501, -0.005, 6.726], [-4.226, -1.303, 6.714], [-5.003, 2.881, 7.546], [-0.004, 2.888, 7.563], [-2.483, 7.188, 7.535], [-2.491, 4.322, 8.15], [-4.994, -0.004, 8.123], [-7.468, -4.3, 8.149], [-5.739, 1.561, 8.951], [-0.943, 7.2, 8.951], [-5.726, 4.224, 8.96], [-3.249, -0.107, 8.938], [-5.945, -1.455, 8.966], [-0.776, 4.203, 9.045], [-0.797, 1.589, 9.029], [-3.401, 2.866, 9.023], [-3.256, 5.875, 8.963], [-7.438, 1.455, 9.975], [-2.525, 1.386, 9.906], [-4.983, -2.866, 9.972], [-4.941, 2.876, 10.323], [-7.45, -1.424, 10.342], [-2.464, -1.388, 10.291], [-6.601, 2.762, 11.171], [-4.014, 1.478, 11.215], [-1.493, 5.924, 11.199], [-6.712, 0.067, 11.212], [-1.661, 2.926, 11.552], [-4.118, -1.559, 11.183], [-1.723, 0.13, 11.201], [-4.266, 4.401, 11.203], [-6.568, -2.808, 11.251], [-2.564, 4.603, 11.698], [-4.958, -0.024, 11.655], [-7.44, 4.284, 11.666], [-2.586, 4.477, 14.151], [-1.676, 2.306, 13.339], [-5.038, -0.243, 14.177], [-7.16, 3.757, 14.179], [-6.707, 1.434, 15.069], [-4.913, 4.473, 15.089], [-3.232, 1.118, 15.059], [-1.224, 4.607, 16.284], [-5.053, -1.872, 16.192], [-1.16, 0.196, 16.215], [-4.881, 2.426, 16.476], [-2.504, 6.756, 16.763], [-0.078, 2.421, 15.645], [-5.064, 0.224, 17.672], [-6.758, 3.599, 17.679], [-2.954, 3.417, 17.685], [-5.617, -3.021, 18.408], [-7.373, 0.262, 18.434], [-1.831, 1.388, 18.411], [-2.464, 6.748, 19.203], [-3.708, 0.275, 19.777], [0.056, 6.743, 19.781], [0.042, 2.421, 19.759], [-3.699, 4.575, 19.775], [-4.939, 2.425, 20.42], [-0.0, 0.294, 21.126], [-1.786, 3.521, 21.128], [-5.575, -0.862, 21.134], [-0.612, 5.525, 21.856], [-2.324, 0.316, 21.854], [-4.43, -2.883, 21.852], [-4.946, 2.425, 22.873]]}, "structure_relaxed_in_r2scan": {"lattice_angstrom": [[0.0, 8.633, 0.0], [-7.476, -4.317, 0.0], [-2.419, -1.872, 37.095]], "species": ["As", "Pd", "Pd", "Pd", "Pd", "As", "As", "As", "As", "As", "As", "Ga", "Ga", "Ga", "O", "O", "O", "O", "O", "O", "O", "O", "O", "Ga", "Ga", "Ga", "Ga", "Ga", "Ga", "O", "O", "O", "O", "O", "O", "O", "O", "O", "Ga", "Ga", "Ga", "Ga", "Ga", "Ga", "O", "O", "O", "O", "O", "O", "O", "O", "O", "Ga", "Ga", "Ga", "Ga", "Ga", "Ga", "O", "O", "O", "O", "O", "O", "O", "O", "O", "Ga", "Ga", "Ga", "Ga", "Ga", "Ga", "O", "O", "O", "O", "O", "O", "O", "O", "O", "Ga", "Ga", "Ga", "Ga", "Ga", "Ga", "O", "O", "O", "O", "O", "O", "O", "O", "O", "Ga", "Ga", "Ga", "Ga", "Ga", "Ga", "O", "O", "O", "O", "O", "O", "O", "O", "O", "Ga", "Ga", "Ga", "Ga", "Ga", "Ga", "O", "O", "O", "O", "O", "O", "O", "O", "O", "Ga", "Ga", "Ga", "Ga", "Ga", "Ga", "O", "O", "O", "O", "O", "O", "O", "O", "O", "Ga", "Ga", "Ga", "Ga", "Ga", "Ga", "O", "O", "O", "O", "O", "O", "O", "O", "O", "Ga", "Ga", "Ga", "As", "As", "As", "As", "As", "As", "As", "Pd", "Pd", "Pd", "Pd", "As", "As", "As", "As", "As", "As", "As", "As", "As", "Pd", "Pd", "Pd", "Pd", "As", "As", "As", "As", "As", "As", "As", "As"], "cartesian_positions_angstrom": [[-4.978, -0.007, -13.09], [-7.484, 4.309, -14.149], [-3.86, 2.166, -13.879], [0.06, 4.187, -13.856], [-3.664, 6.574, -13.884], [-1.812, 1.064, -12.725], [-7.486, 2.217, -12.708], [-5.654, 5.339, -12.731], [0.022, 2.54, -11.874], [-5.259, 3.01, -11.876], [-2.246, 7.382, -11.887], [-4.986, 2.875, -9.241], [0.002, 2.875, -9.239], [-2.493, 7.2, -9.243], [-0.833, 4.436, -8.974], [-3.217, 2.82, -8.973], [-3.425, 5.695, -8.975], [-5.92, 1.374, -8.959], [-5.707, -1.497, -8.96], [-3.327, 0.124, -8.957], [-0.935, 1.371, -8.956], [-5.82, 4.438, -8.958], [-0.722, 7.137, -8.958], [-2.492, 4.318, -8.074], [-4.985, -0.0, -8.062], [-7.476, 4.315, -8.054], [-7.477, 1.436, -7.726], [-4.982, -2.877, -7.726], [-2.494, 1.44, -7.723], [-1.714, 5.643, -6.724], [-4.031, 4.327, -6.725], [-1.732, 2.979, -6.724], [-4.224, -1.34, -6.719], [-6.525, 0.01, -6.72], [-4.205, 1.329, -6.718], [-1.541, 0.012, -6.715], [-6.695, -2.989, -6.717], [-6.717, 2.976, -6.716], [-0.001, 2.877, -5.881], [-2.492, -1.44, -5.881], [-4.984, 2.879, -5.881], [-4.984, 0.0, -5.305], [-7.477, -4.317, -5.303], [-2.492, 4.316, -5.312], [-3.256, -0.131, -4.465], [-0.751, 1.563, -4.466], [-3.47, 2.885, -4.468], [-5.747, 4.186, -4.466], [-3.243, 5.879, -4.468], [-5.962, -1.432, -4.466], [-0.764, 4.186, -4.468], [-5.735, 1.563, -4.465], [-0.978, 7.2, -4.466], [-2.492, 1.439, -3.657], [-4.984, -2.878, -3.657], [0.0, 5.755, -3.657], [0.0, 2.878, -3.064], [-2.492, -1.439, -3.064], [-4.984, 2.878, -3.064], [-6.72, 0.128, -2.24], [-1.736, 2.75, -2.24], [-6.498, -2.878, -2.24], [-1.736, 0.128, -2.24], [-4.228, -1.567, -2.24], [-1.513, 5.755, -2.24], [-4.228, 4.445, -2.24], [-6.72, 2.75, -2.24], [-4.005, 1.439, -2.24], [-4.984, 0.0, -1.417], [-7.476, -4.316, -1.417], [-2.492, 4.316, -1.417], [-2.492, 1.439, -0.823], [-4.984, 5.755, -0.823], [-7.476, 1.439, -0.823], [-0.757, 1.311, 0.0], [-5.741, -1.311, 0.0], [-0.979, 4.316, 0.0], [-3.249, 5.627, 0.0], [-0.757, 7.322, 0.0], [-3.471, 0.0, 0.0], [-5.741, 1.311, 0.0], [-3.249, 3.006, 0.0], [-5.963, 4.316, 0.0], [0.0, 2.878, 0.823], [-2.492, -1.439, 0.823], [-4.984, 2.878, 0.823], [-4.984, 0.0, 1.417], [-7.476, -4.316, 1.417], [-2.492, 4.316, 1.417], [-4.228, 1.567, 2.24], [-6.72, -0.128, 2.24], [-4.005, -1.439, 2.24], [-6.72, -2.75, 2.24], [-1.736, -0.128, 2.24], [-6.498, 2.878, 2.24], [-1.736, 5.884, 2.24], [-4.228, 4.188, 2.24], [-1.513, 2.878, 2.24], [-2.492, 1.439, 3.064], [-4.984, -2.878, 3.064], [0.0, 5.755, 3.064], [0.0, 2.878, 3.657], [-2.492, -1.439, 3.657], [-4.984, 2.878, 3.657], [-5.745, -1.571, 4.492], [-3.246, 0.129, 4.486], [-5.963, 1.438, 4.487], [-0.761, 7.064, 4.488], [-5.74, 4.447, 4.492], [-0.98, 1.443, 4.492], [-3.248, 2.75, 4.491], [-0.756, 4.444, 4.488], [-3.473, 5.757, 4.492], [-4.981, -0.003, 5.288], [-7.482, -4.317, 5.299], [-2.493, 4.319, 5.3], [-2.495, 1.445, 5.903], [-4.988, -2.884, 5.909], [0.0, 5.756, 5.897], [-6.726, 3.012, 6.711], [-1.734, 3.011, 6.741], [-4.005, 4.303, 6.732], [-1.515, 0.007, 6.728], [-1.733, 5.62, 6.726], [-6.734, -3.001, 6.736], [-4.234, 1.32, 6.721], [-6.509, -0.003, 6.73], [-4.228, -1.308, 6.714], [-5.008, 2.879, 7.534], [-0.005, 2.883, 7.544], [-2.488, 7.186, 7.525], [-2.495, 4.323, 8.14], [-4.999, -0.003, 8.11], [-7.471, -4.303, 8.136], [-5.746, 1.558, 8.949], [-0.945, 7.2, 8.952], [-5.732, 4.223, 8.958], [-3.256, -0.113, 8.932], [-5.951, -1.455, 8.956], [-0.788, 4.204, 9.052], [-0.8, 1.586, 9.026], [-3.403, 2.868, 9.024], [-3.262, 5.873, 8.964], [-7.447, 1.456, 9.971], [-2.531, 1.378, 9.884], [-4.986, -2.864, 9.957], [-4.946, 2.871, 10.31], [-7.444, -1.422, 10.312], [-2.47, -1.389, 10.279], [-6.604, 2.76, 11.172], [-4.014, 1.478, 11.208], [-1.502, 5.927, 11.203], [-6.726, 0.064, 11.203], [-1.675, 2.915, 11.569], [-4.124, -1.552, 11.169], [-1.729, 0.131, 11.193], [-4.28, 4.398, 11.196], [-6.573, -2.799, 11.24], [-2.577, 4.603, 11.66], [-4.969, -0.018, 11.624], [-7.441, 4.289, 11.61], [-2.573, 4.483, 14.147], [-1.678, 2.315, 13.341], [-5.038, -0.275, 14.169], [-7.152, 3.762, 14.167], [-6.701, 1.431, 15.044], [-4.907, 4.488, 15.078], [-3.225, 1.09, 15.042], [-1.226, 4.586, 16.291], [-5.032, -1.849, 16.224], [-1.102, 0.208, 16.215], [-4.864, 2.425, 16.439], [-2.475, 6.76, 16.718], [-0.034, 2.442, 15.613], [-5.033, 0.235, 17.657], [-6.724, 3.603, 17.647], [-2.948, 3.412, 17.663], [-5.58, -3.013, 18.392], [-7.343, 0.268, 18.396], [-1.798, 1.406, 18.367], [-2.419, 6.763, 19.169], [-3.676, 0.274, 19.729], [0.085, 6.759, 19.733], [0.075, 2.432, 19.7], [-3.658, 4.576, 19.727], [-4.91, 2.427, 20.341], [0.025, 0.315, 21.074], [-1.741, 3.523, 21.077], [-5.544, -0.872, 21.068], [-0.586, 5.549, 21.793], [-2.302, 0.314, 21.789], [-4.372, -2.879, 21.785], [-4.901, 2.442, 22.808]]}}], "notes_on_the_results": {"notes": ["the search could add or remove atoms at the chemical potentials given, as if from a reservoir, and the interface energy includes what that gained; had the two crystals been their only source, with pure elements left over, the same cells would give 2.12 J/m², or less if those elements reacted in turn"]}, "run_times": ["structure search with the learned potential PET-MAD, 3 runs (193 to 213 atoms): 862 to 1,064 s each on 16 vCPUs (AMD EPYC).", "r²SCAN relaxation in our DFT code (193 atoms): 398 s on 16 vCPUs (Intel Xeon).", "r²SCAN single point in our DFT code (193 atoms): 1,254 s on 16 vCPUs (Intel Xeon)."]}